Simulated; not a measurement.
{"material": "Ir(111) on CaZrO₃(001) (orthorhombic perovskite structure)", "family": "metal films on oxides and halides", "design": {"metal": "Ir(111)", "substrate": "CaZrO3(001)"}, "interface": "Ir(111) on CaZrO₃(001) (orthorhombic perovskite structure)", "metal_structure": "fcc", "model": "A clean film on a clean face, at 0 K. It is strained to a common cell with at least six of its atoms to a layer, and never to a smaller one or a multiple of that, even where the two lattices match, so it usually meets the face at many different sites. The work of adhesion is the work to part them, or twice the metal's surface energy if that is less. The contact angle follows from it by the Young–Dupré equation.", "method": "r²SCAN+rVV10 with PAW at 450 eV, in the DFT code. The learned potential PET-MAD searched for the face's reconstruction and the film's placing, and DFT relaxed the lowest that it found, with the ceramic's lower half held and the film's outer layers rigid. There is no dipole correction. Each material's crystal and surface energy, and an insulator's band edges, were calculated once beforehand, and aren't among this design's timed runs.", "check_against_measurements": {"summary": "The work of adhesion was compared with published wetting, mostly read at second hand (Harding 1970, Ogino 1973, Li 1992, Gladkikh 2015, and others). Nearly all is of liquid drops, whose works were divided by 0.78, the median ratio of the liquids' measured tensions to the calculated surface energies. On 46 pairs, changes were 0.73 J/m² off, against 0.84 for predicting none, but changes of substrate alone were no better than predicting none, and Fe, Co and Ni on silica came out about 1 J/m² too low. So the least change is supported only for a change of metal. A single contact angle, fitted to all pairs, does better, at 0.60. Pairs that reacted in the laboratory were left out, though some are allowed here, such as Ti on MgO. The angle was not scored, and the height and the barrier are unchecked. Three pairs that were found later, on Y₂O₃ and BaTiO₃, were missed by 0.4 to 0.6 J/m², and leave those figures nearly as they are. Only 16 of the listed crystals were compared, so the rest are unchecked, as are films of Sb, Bi and compounds.", "properties": {"work of adhesion": {"bar": "missed, with an error in a change of 0.73 J/m² where at most 0.45 was allowed, and 73% of signs right where 80% were needed", "least_change_taken_as_resolved": "0.8 J/m²"}}, "failed": {"a work of adhesion's change between two substrates": "an error in a change of 0.68 J/m², against a bar of 0.45 and 0.60 for predicting no change"}}, "work_of_adhesion_J_per_m2": 1.57, "work_to_part_J_per_m2": 1.57, "work_to_part_before_sides_relax_J_per_m2": 2.36, "work_to_part_by_PET_MAD_J_per_m2": 1.07, "given_back_as_sides_relax_J_per_m2": {"film": 0.13, "ceramic": 0.67}, "contact_angle_degrees": 117, "metal_surface_energy_J_per_m2": 2.91, "ceramic_surface_energy_mean_of_both_faces_J_per_m2": 1.5, "first_layer_above_highest_ceramic_atom_angstrom": 2.0, "first_layer_to_nearest_ceramic_atom": {"Ir–O": {"least_angstrom": 2.03, "mean_angstrom": 2.69, "film_atoms": 14, "film_atoms_near_the_least": 6, "near_means_within_angstrom": 0.35}, "Ir–Ca": {"least_angstrom": 2.93, "mean_angstrom": 3.43, "film_atoms": 14, "film_atoms_near_the_least": 6, "near_means_within_angstrom": 0.35}, "Ir–Zr": {"least_angstrom": 2.86, "mean_angstrom": 3.41, "film_atoms": 14, "film_atoms_near_the_least": 6, "near_means_within_angstrom": 0.35}}, "in_the_top_angstrom_of_a_cell_of_the_bare_face": "4 O, 2 Ca and 2 Zr", "area_angstrom2": 92.0, "film_principal_strains": [0.0643, -0.0303], "angle_as_laid_between_film_shortest_in_plane_bond_and_face_shortest_repeat_degrees": 24.8, "k_mesh": [3, 3, 1], "electron_barrier_with_HSE06_edges_eV": 2.33, "ceramic_HSE06_gap_on_its_mesh_eV": 5.66, "barrier_range_over_the_middle_atoms_eV": 0.59, "barrier_definition": "The bulk's HSE06 conduction edge, lined up on the electrostatic potential at the slab's middle atoms, less the slab's r²SCAN+rVV10 Fermi level. The range is the span of those atoms' line-ups. That span is between single sites of a thin, relaxed slab, and isn't the mean's error. In 173 test designs the innermost atoms alone moved the mean by at most about 0.25 eV.", "bulk_HSE06_and_r2SCAN_edges_seconds_on_16_CPUs": 69, "crystals": ["CaZrO₃ is indexed in Pnma, with a = 5.755 Å, b = 7.991 Å, c = 5.565 Å, as DFT relaxed it. It started from the Crystallography Open Database's entry 1532747, which PET-MAD relaxed first."], "structure_relaxed_by_PET_MAD": {"cell_angstrom": [[5.755, 7.991, 0.0], [-5.755, 7.991, 0.0], [0.0, 0.0, 29.598]], "elements": ["O", "O", "O", "O", "O", "O", "Ca", "Ca", "Zr", "Zr", "Zr", "Zr", "Ca", "Ca", "O", "O", "O", "O", "O", "O", "O", "O", "O", "O", "O", "O", "Ca", "Ca", "Zr", "Zr", "Zr", "Zr", "Ca", "Ca", "O", "O", "O", "O", "O", "O", "O", "O", "O", "O", "O", "O", "Ca", "Ca", "Zr", "Zr", "Zr", "Zr", "Ca", "Ca", "O", "O", "O", "O", "O", "O", "O", "O", "O", "O", "O", "O", "Ca", "Ca", "Zr", "Zr", "Zr", "Zr", "Ca", "Ca", "O", "O", "O", "O", "O", "O", "Ir", "Ir", "Ir", "Ir", "Ir", "Ir", "Ir", "Ir", "Ir", "Ir", "Ir", "Ir", "Ir", "Ir", "Ir", "Ir", "Ir", "Ir", "Ir", "Ir", "Ir", "Ir", "Ir", "Ir", "Ir", "Ir", "Ir", "Ir", "Ir", "Ir", "Ir", "Ir", "Ir", "Ir", "Ir", "Ir", "Ir", "Ir", "Ir", "Ir", "Ir", "Ir", "Ir", "Ir", "Ir", "Ir", "Ir", "Ir", "Ir", "Ir", "Ir", "Ir", "Ir", "Ir", "Ir", "Ir"], "positions_angstrom": [[-0.846, 11.922, 5.5], [-0.846, 3.932, 5.5], [-0.846, 8.054, 5.5], [4.909, 8.054, 5.5], [2.657, 5.993, 5.687], [-3.098, 5.993, 5.687], [0.242, 1.998, 6.229], [0.242, 9.988, 6.229], [-2.593, 7.918, 6.335], [3.162, 7.918, 6.335], [-2.593, 12.058, 6.335], [-2.593, 4.067, 6.335], [0.3, 13.984, 6.01], [0.3, 5.993, 6.01], [-3.128, 9.988, 6.313], [2.628, 9.988, 6.313], [1.221, 4.354, 7.431], [1.221, 12.345, 7.431], [1.222, 7.632, 7.431], [-4.534, 7.632, 7.431], [-1.828, 12.348, 8.133], [-1.828, 4.357, 8.133], [3.927, 7.628, 8.133], [-1.828, 7.628, 8.133], [-0.276, 9.988, 8.465], [-0.276, 1.998, 8.465], [2.573, 5.993, 9.084], [-3.182, 5.993, 9.084], [-5.693, 7.994, 9.065], [0.063, 7.994, 9.065], [0.062, 3.992, 9.065], [0.062, 11.983, 9.065], [-2.555, 9.988, 9.221], [3.201, 9.988, 9.221], [0.223, 5.993, 9.666], [0.223, 13.984, 9.666], [1.729, 3.535, 10.206], [1.729, 11.525, 10.206], [-4.026, 8.452, 10.206], [1.729, 8.452, 10.206], [-1.152, 11.492, 10.766], [-1.15, 3.522, 10.799], [-1.163, 8.446, 10.8], [4.599, 8.477, 10.802], [3.091, 6.018, 11.317], [-2.637, 5.98, 11.344], [0.292, 1.999, 11.878], [0.265, 9.97, 11.843], [-2.845, 7.984, 11.913], [2.904, 8.005, 11.902], [-2.828, 11.975, 11.909], [-2.838, 3.978, 11.904], [-0.256, 13.943, 11.93], [-0.246, 5.982, 11.958], [-3.119, 9.975, 12.504], [2.611, 10.009, 12.475], [1.154, 4.408, 12.965], [1.154, 12.425, 13.028], [1.069, 7.655, 12.948], [-4.688, 7.59, 12.973], [-1.574, 12.542, 13.404], [-1.555, 4.287, 13.628], [4.016, 7.742, 13.65], [-1.697, 7.53, 13.609], [-0.452, 10.007, 14.146], [0.019, 1.981, 14.299], [2.932, 6.03, 14.794], [-2.88, 5.808, 14.729], [-5.692, 7.92, 14.727], [0.102, 8.043, 14.704], [0.305, 4.018, 14.78], [-0.019, 11.942, 14.706], [-2.742, 9.714, 14.771], [3.281, 10.136, 14.659], [0.518, 6.062, 15.278], [-0.42, 13.918, 15.338], [2.281, 3.874, 15.42], [1.858, 11.832, 15.453], [-3.86, 7.636, 15.553], [1.81, 8.686, 15.514], [3.607, 10.224, 17.666], [3.988, 13.022, 17.58], [1.951, 14.934, 17.527], [5.582, 8.57, 17.579], [6.41, 14.183, 17.457], [4.394, 15.978, 17.526], [2.333, 17.629, 17.679], [5.967, 11.286, 17.578], [6.875, 16.989, 17.467], [4.784, 18.723, 17.529], [8.421, 12.316, 17.458], [1.527, 11.854, 17.485], [5.191, 21.653, 17.437], [8.961, 15.402, 17.631], [4.068, 8.693, 19.796], [4.47, 11.56, 19.788], [2.407, 13.297, 19.659], [0.346, 14.935, 19.698], [6.952, 12.696, 19.697], [4.893, 14.383, 19.714], [2.842, 16.086, 19.768], [6.533, 9.825, 19.804], [7.345, 15.489, 19.705], [5.329, 17.232, 19.7], [3.269, 18.977, 19.748], [7.735, 18.389, 19.716], [5.738, 20.13, 19.648], [9.404, 13.748, 19.631], [4.57, 7.156, 21.884], [4.981, 10.009, 21.884], [2.925, 11.722, 21.884], [0.87, 13.434, 21.884], [7.447, 11.151, 21.884], [5.392, 12.863, 21.884], [3.336, 14.576, 21.884], [1.281, 16.288, 21.884], [7.858, 14.005, 21.884], [5.803, 15.717, 21.884], [3.748, 17.43, 21.884], [8.27, 16.859, 21.884], [6.214, 18.571, 21.884], [4.159, 20.283, 21.884], [3.473, 10.2, 24.098], [3.884, 13.054, 24.098], [1.829, 14.766, 24.098], [5.529, 8.487, 24.098], [6.351, 14.195, 24.098], [4.296, 15.908, 24.098], [2.24, 17.62, 24.098], [5.94, 11.341, 24.098], [6.762, 17.049, 24.098], [4.707, 18.761, 24.098], [8.406, 12.483, 24.098], [1.418, 11.912, 24.098], [5.118, 21.615, 24.098], [8.818, 15.337, 24.098]]}, "structure_relaxed_by_DFT": {"cell_angstrom": [[5.755, 7.991, 0.0], [-5.755, 7.991, 0.0], [0.0, 0.0, 29.598]], "elements": ["O", "O", "O", "O", "O", "O", "Ca", "Ca", "Zr", "Zr", "Zr", "Zr", "Ca", "Ca", "O", "O", "O", "O", "O", "O", "O", "O", "O", "O", "O", "O", "Ca", "Ca", "Zr", "Zr", "Zr", "Zr", "Ca", "Ca", "O", "O", "O", "O", "O", "O", "O", "O", "O", "O", "O", "O", "Ca", "Ca", "Zr", "Zr", "Zr", "Zr", "Ca", "Ca", "O", "O", "O", "O", "O", "O", "O", "O", "O", "O", "O", "O", "Ca", "Ca", "Zr", "Zr", "Zr", "Zr", "Ca", "Ca", "O", "O", "O", "O", "O", "O", "Ir", "Ir", "Ir", "Ir", "Ir", "Ir", "Ir", "Ir", "Ir", "Ir", "Ir", "Ir", "Ir", "Ir", "Ir", "Ir", "Ir", "Ir", "Ir", "Ir", "Ir", "Ir", "Ir", "Ir", "Ir", "Ir", "Ir", "Ir", "Ir", "Ir", "Ir", "Ir", "Ir", "Ir", "Ir", "Ir", "Ir", "Ir", "Ir", "Ir", "Ir", "Ir", "Ir", "Ir", "Ir", "Ir", "Ir", "Ir", "Ir", "Ir", "Ir", "Ir", "Ir", "Ir", "Ir", "Ir"], "positions_angstrom": [[-0.846, 11.922, 5.5], [-0.846, 3.932, 5.5], [-0.846, 8.054, 5.5], [4.909, 8.054, 5.5], [2.657, 5.993, 5.687], [-3.098, 5.993, 5.687], [0.242, 1.998, 6.229], [0.242, 9.988, 6.229], [-2.593, 7.918, 6.335], [3.162, 7.918, 6.335], [-2.593, 12.058, 6.335], [-2.593, 4.067, 6.335], [0.3, 13.984, 6.01], [0.3, 5.993, 6.01], [-3.128, 9.988, 6.313], [2.628, 9.988, 6.313], [1.221, 4.354, 7.431], [1.221, 12.345, 7.431], [1.222, 7.632, 7.431], [-4.534, 7.632, 7.431], [-1.828, 12.348, 8.133], [-1.828, 4.357, 8.133], [3.927, 7.628, 8.133], [-1.828, 7.628, 8.133], [-0.276, 9.988, 8.465], [-0.276, 1.998, 8.465], [2.573, 5.993, 9.084], [-3.182, 5.993, 9.084], [-5.693, 7.994, 9.065], [0.063, 7.994, 9.065], [0.062, 3.992, 9.065], [0.062, 11.983, 9.065], [-2.555, 9.988, 9.221], [3.201, 9.988, 9.221], [0.223, 5.993, 9.666], [0.223, 13.984, 9.666], [1.729, 3.535, 10.206], [1.729, 11.525, 10.206], [-4.026, 8.452, 10.206], [1.729, 8.452, 10.206], [-1.15, 11.474, 10.75], [-1.143, 3.515, 10.796], [-1.153, 8.436, 10.799], [4.607, 8.48, 10.798], [3.1, 6.024, 11.305], [-2.644, 5.971, 11.347], [0.301, 1.992, 11.884], [0.273, 9.968, 11.825], [-2.85, 7.979, 11.903], [2.911, 8.006, 11.89], [-2.821, 11.975, 11.893], [-2.834, 3.967, 11.89], [-0.242, 13.957, 11.927], [-0.249, 5.985, 11.952], [-3.11, 9.975, 12.485], [2.614, 10.005, 12.472], [1.175, 4.435, 12.953], [1.167, 12.416, 13.029], [1.092, 7.63, 12.958], [-4.672, 7.589, 12.965], [-1.549, 12.584, 13.355], [-1.531, 4.252, 13.632], [4.037, 7.765, 13.641], [-1.694, 7.486, 13.588], [-0.508, 9.996, 14.107], [0.102, 1.974, 14.308], [2.909, 6.062, 14.726], [-2.916, 5.755, 14.666], [-5.686, 7.912, 14.736], [0.057, 8.033, 14.668], [0.338, 4.018, 14.76], [-0.067, 11.921, 14.667], [-2.808, 9.696, 14.748], [3.274, 10.138, 14.663], [0.55, 6.072, 15.271], [-0.454, 13.894, 15.336], [2.358, 3.92, 15.356], [1.809, 11.821, 15.434], [-3.832, 7.566, 15.492], [1.739, 8.744, 15.492], [3.614, 10.24, 17.61], [3.991, 13.036, 17.516], [1.947, 14.938, 17.468], [5.583, 8.572, 17.523], [6.428, 14.206, 17.421], [4.397, 15.978, 17.473], [2.334, 17.645, 17.613], [5.974, 11.301, 17.528], [6.875, 17.03, 17.435], [4.801, 18.758, 17.477], [8.428, 12.33, 17.394], [1.527, 11.865, 17.444], [5.208, 21.666, 17.412], [8.954, 15.42, 17.557], [4.052, 8.685, 19.733], [4.471, 11.589, 19.721], [2.41, 13.298, 19.594], [0.347, 14.952, 19.633], [6.944, 12.706, 19.628], [4.89, 14.406, 19.634], [2.827, 16.088, 19.7], [6.534, 9.838, 19.732], [7.344, 15.502, 19.636], [5.316, 17.237, 19.647], [3.267, 19.005, 19.674], [7.743, 18.406, 19.654], [5.728, 20.148, 19.592], [9.396, 13.77, 19.57], [4.563, 7.168, 21.818], [4.974, 10.022, 21.818], [2.919, 11.734, 21.818], [0.863, 13.446, 21.818], [7.441, 11.163, 21.818], [5.385, 12.876, 21.818], [3.33, 14.588, 21.818], [1.274, 16.3, 21.818], [7.852, 14.017, 21.818], [5.796, 15.729, 21.818], [3.741, 17.442, 21.818], [8.263, 16.871, 21.818], [6.208, 18.583, 21.818], [4.152, 20.296, 21.818], [3.467, 10.212, 24.031], [3.878, 13.066, 24.031], [1.822, 14.778, 24.031], [5.522, 8.5, 24.031], [6.345, 14.207, 24.031], [4.289, 15.92, 24.031], [2.234, 17.632, 24.031], [5.934, 11.354, 24.031], [6.756, 17.061, 24.031], [4.7, 18.774, 24.031], [8.4, 12.495, 24.031], [1.412, 11.924, 24.031], [5.111, 21.627, 24.031], [8.811, 15.349, 24.031]]}, "run_times": ["search of a film's placings with PET-MAD (136 atoms): 181 s on 16 vCPUs (AMD EPYC).", "r²SCAN+rVV10 relaxation of a slab, 5 runs (56 to 136 atoms): 163 to 625 s each on 16 vCPUs (AMD EPYC, Intel Xeon).", "r²SCAN+rVV10 levels of a slab (136 atoms): 103 s on 16 vCPUs (AMD EPYC)."]}